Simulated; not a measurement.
{"reaction": "Ti(iPr)(OMe)3 → TiH(OMe)3 + propene", "what": "β-Hydride elimination from iPr in isopropyltrimethoxotitanium, in the gas", "ligands": {"iPr": "isopropyl", "OMe": "methoxo"}, "about": "Each species is calculated as one uncharged molecule in vacuum, in its lowest form found, whatever its form in a real solid, liquid or vapour. Molecules are chosen to fill series, and some have never been made.", "series": ["β-Hydride elimination from iPr in M(iPr)(OMe)3, in the gas", "β-Hydride elimination from X in Ti(OMe)3X, in the gas", "β-Hydride elimination from iPr in Ti(iPr)Z3, in the gas"], "method": {"program": "The DFT code, in Gaussian basis sets, with all electrons and scalar relativity (X2C).", "structures": "Shapes, conformers and spins were searched with the learned potential OrbMol-v2. The lowest few of each spin were then relaxed in PBE0-D3(BJ), which also gave the harmonic vibrations. That used x2c-TZVPPall on C and H, and the energies' basis on other atoms.", "energies": "Single points on those structures, each with a search for lower electronic states, in x2c-TZVPPall (quadruple zeta from K on) with added diffuse functions, and with no counterpoise correction. Open shells are unrestricted, and so is a singlet where that lowers it. Each species has the spin that is lowest in ωB97M-V, which is the main method. ωB97M(2) is a double hybrid.", "CCSD(T)": "On restricted Hartree–Fock orbitals, in x2c-TZVPPall, plus MP2's change on going to x2c-QZVPPall with added diffuse functions. Hf to Hg instead have cc-pwCVTZ-PP and cc-pwCVQZ-PP, with core potentials. The valence is correlated, with any shells just under it, and the rest is frozen. It isn't extrapolated to a complete basis.", "thermal_terms": "An ideal gas at 1 bar, of rigid rotors with PBE0-D3(BJ)'s unscaled harmonic vibrations. The entropy of modes under about 100 cm⁻¹ is damped by Grimme's formula. Only one conformer counts, so entropies and free energies of floppy molecules are rough. All the methods share these terms, and the spin–orbit shift.", "charges_and_bond_orders": "Intrinsic charges and spin populations come from the DFT code's own form of intrinsic atomic orbitals, and bond orders are Wiberg–Mayer indices in similar orbitals.", "spin_orbit_coupling": "Only degenerate radicals' first-order lowering is counted, from their PBE0 orbitals, or for a free atom from the DFT code's built-in PBE atom."}, "check_against_measurements": "This kind of step is unchecked, as the check had no such case. On 16 measured enthalpies of reductive elimination (of H2, CH4, SiH4 or a halogen, mostly from groups 13 and 14), ωB97M-V is off by a mean of 11 kJ/mol (3.7%), and passes the marks that were set beforehand.", "check_of_the_search": "Of 139 random reactions that were searched again, with 2.5 times the effort and other random starts, 0 of 263 species and 2 of 32 saddles came out over 4 kJ/mol lower. The largest fall in a barrier was 41 kJ/mol (13%). The reaction enthalpies moved by a mean of 0.1 kJ/mol (0.04%). That leaves out 1 whose repeat hadn't ended.", "products_less_reactants": {"enthalpy_at_298_K_kJ_per_mol": {"ωB97M-V": 108.0, "PBE0-D3(BJ)": 123.5, "r²SCAN-D4": 119.4, "ωB97M(2)": 112.2, "CCSD(T)": 114.8}, "agreement": "The 5 values agree on its sign. They span 16 kJ/mol, or 14% of ωB97M-V's.", "its_parts_kJ_per_mol": {"ωB97M-V electronic energy": 123.0, "spin–orbit shift": 0.0, "PBE0-D3(BJ) zero-point energy": -14.9, "heating to 298 K": -0.2}, "PBE0-D3(BJ)_entropy_at_298_K_J_per_mol_K": 162, "ωB97M-V_Gibbs_energy_at_1_bar_kJ_per_mol": {"298 K": 60, "500 K": 25, "700 K": -10}, "D3(BJ)_dispersion's_part_of_PBE0's_value_kJ_per_mol": 16.4}, "barrier": {"path": "One step, in the reactant's spin, in which a hydrogen moves from the ligand's β carbon to the centre, through a four-membered ring. No other mechanism was searched, and one may be faster.", "search": "It's the lowest found in 40 tries with the learned potential OrbMol-v2, refined in PBE0-D3(BJ). Only the potential's own saddle, which lies close by, was followed downhill to both sides.", "check_against_measurements": "This reaction counts as unchecked, as the check had too few cases like it. A check on 9 measured activation energies (of β-hydride elimination from alkyls of B, Al and Ga, and of the decay of SiH4, Si2H6 and GeH4) missed its marks, as only 5 gave a saddle in PBE0. With ωB97M-V added for such saddles, 9 of the same cases give one, and ωB97M-V is off by a mean of 10 kJ/mol (6.3%), and most on Si2H6, whose saddle lies under its products. Its changes between like molecules are 83% off, and too few are clear for a verdict.", "from_the_separate_reactants_to_the_saddle_without_tunnelling": {"enthalpy_at_298_K_kJ_per_mol": {"ωB97M-V": 147.4, "PBE0-D3(BJ)": 147.6, "r²SCAN-D4": 137.7, "ωB97M(2)": 147.4, "CCSD(T)": 147.6}, "agreement": "The 5 values agree on its sign. They span 10 kJ/mol, or 7% of ωB97M-V's.", "its_parts_kJ_per_mol": {"ωB97M-V electronic energy": 160.0, "spin–orbit shift": 0.0, "PBE0-D3(BJ) zero-point energy": -9.8, "heating to 298 K": -2.9}, "PBE0-D3(BJ)_entropy_at_298_K_J_per_mol_K": -18, "ωB97M-V_Gibbs_energy_at_1_bar_kJ_per_mol": {"298 K": 153, "500 K": 155, "700 K": 156}, "D3(BJ)_dispersion's_part_of_PBE0's_value_kJ_per_mol": -1.5}, "saddle_in_PBE0-D3(BJ)": {"imaginary_wavenumber_cm⁻¹": 384, "breaking": [{"bond": "C–H", "length_Å": 1.717, "order": 0.28}, {"bond": "Ti–C", "length_Å": 2.429, "order": 0.32}], "forming": [{"bond": "Ti–H", "length_Å": 1.732, "order": 0.55}], "moving_hydrogen's_intrinsic_charge_e": -0.19, "centre's_intrinsic_charge_e": 1.38, "atoms_Å": "Ti 0.000 0.000 0.000; C -2.258 0.229 -1.024; C -2.402 -0.264 0.246; C -2.793 -1.679 0.533; H -0.639 0.210 -1.596; H -2.491 -0.387 -1.885; H -2.286 1.297 -1.207; H -2.439 0.446 1.066; H -2.581 -2.330 -0.317; H -3.867 -1.739 0.740; H -2.263 -2.083 1.396; C 2.404 0.488 -1.884; O 1.590 0.275 -0.780; H 2.994 1.401 -1.753; H 1.806 0.590 -2.796; H 3.097 -0.350 -2.017; C 0.767 2.334 1.699; O -0.111 1.418 1.126; H 0.348 3.344 1.638; H 1.736 2.331 1.187; H 0.934 2.101 2.757; C 1.217 -2.551 0.979; O 0.184 -1.685 0.635; H 2.170 -2.226 0.544; H 1.335 -2.604 2.067; H 0.998 -3.560 0.613"}}, "rates": {"method": "Transition-state theory for this one path, with no tunnelling or recrossing. It's capped where the step or its reverse would outrun the collisions of hard spheres 5 Å across. It's the forward rate alone, in the high-pressure limit, so a small molecule at a reactor's pressure can be far slower, and a surface far faster. The rates aren't checked against measurements, and an error of 10 kJ/mol changes one 8-fold at 300 °C. The methods share their entropies, whose error can be tenfold too, and isn't in the spread.", "200 °C": {"log10_of_the_rate_per_s": {"ωB97M-V": -4.1, "PBE0-D3(BJ)": -4.1, "r²SCAN-D4": -3.0, "ωB97M(2)": -4.0, "CCSD(T)": -4.1}, "spread_across_methods_in_powers_of_ten": 1.1, "in_ωB97M-V": {"set_by": "the saddle", "ΔH_kJ_per_mol": 147, "log10_of_the_prefactor_of_exp(−ΔH/RT)_per_s": 12.1}}, "300 °C": {"log10_of_the_rate_per_s": {"ωB97M-V": -1.1, "PBE0-D3(BJ)": -1.1, "r²SCAN-D4": -0.2, "ωB97M(2)": -1.1, "CCSD(T)": -1.1}, "spread_across_methods_in_powers_of_ten": 0.9, "in_ωB97M-V": {"set_by": "the saddle", "ΔH_kJ_per_mol": 146, "log10_of_the_prefactor_of_exp(−ΔH/RT)_per_s": 12.3}}, "400 °C": {"log10_of_the_rate_per_s": {"ωB97M-V": 1.1, "PBE0-D3(BJ)": 1.0, "r²SCAN-D4": 1.8, "ωB97M(2)": 1.1, "CCSD(T)": 1.0}, "spread_across_methods_in_powers_of_ten": 0.8, "in_ωB97M-V": {"set_by": "the saddle", "ΔH_kJ_per_mol": 146, "log10_of_the_prefactor_of_exp(−ΔH/RT)_per_s": 12.4}}}, "species": [{"species": "Ti(iPr)(OMe)3", "name": "isopropyltrimethoxotitanium", "formula": "C6H16O3Ti", "spin": "singlet", "starts_relaxed": {"by the learned potential": 32, "by DFT, until clearly higher": 1}, "in_PBE0-D3(BJ)": {"bonds_to_the_centre": [{"ligand": "iPr", "count": 1, "distances_Å": {"Ti–C": 2.085}, "bond_order": 0.82, "relaxed_force_constant_N_per_m": 187, "ligand's_intrinsic_charge_e": -0.32}, {"ligand": "OMe", "count": 3, "distances_Å": {"Ti–O": 1.784}, "bond_order": 0.98, "relaxed_force_constant_N_per_m": 361, "ligand's_intrinsic_charge_e": -0.37}], "angles_degrees": {"C–Ti–O": [104], "O–Ti–O": [114]}, "centre's_charge_e": {"intrinsic": 1.43, "Bader": 2.18}, "dipole_moment_D": 1.58, "highest_filled_level_eV": -6.35, "orbital_gap_eV": 5.92, "zero_point_energy_kJ_per_mol": 569.7, "entropy_at_298_K_J_per_mol_K": 557, "strongest_harmonic_infrared_bands_[cm⁻¹,km/mol]": [[645, 290], [1205, 1207], [1241, 173], [3004, 435], [3078, 142]], "atoms_Å": "Ti 0.000 0.000 0.000; C -2.473 0.840 -1.430; C -2.032 -0.207 -0.421; C -2.339 -1.621 -0.882; H -1.964 0.704 -2.389; H -3.551 0.774 -1.631; H -2.265 1.856 -1.088; H -2.521 -0.018 0.545; H -1.796 -1.866 -1.799; H -3.408 -1.749 -1.100; H -2.070 -2.367 -0.130; C 1.500 0.118 -2.704; O 0.791 -0.272 -1.576; H 1.732 1.188 -2.678; H 0.913 -0.085 -3.606; H 2.440 -0.438 -2.777; C 0.444 2.615 1.593; O 0.159 1.665 0.621; H -0.407 3.292 1.718; H 1.314 3.211 1.301; H 0.654 2.145 2.559; C 0.889 -2.453 1.666; O 0.335 -1.263 1.215; H 1.489 -2.933 0.886; H 1.530 -2.271 2.534; H 0.097 -3.148 1.967"}}, {"species": "TiH(OMe)3", "name": "hydridotrimethoxotitanium", "formula": "C3H10O3Ti", "spin": "singlet", "starts_relaxed": {"by the learned potential": 32, "by DFT, until clearly higher": 1}, "in_PBE0-D3(BJ)": {"bonds_to_the_centre": [{"ligand": "H", "count": 1, "distances_Å": {"Ti–H": 1.7}, "bond_order": 0.84, "relaxed_force_constant_N_per_m": 171, "ligand's_intrinsic_charge_e": -0.31}, {"ligand": "OMe", "count": 3, "distances_Å": {"Ti–O": 1.771}, "bond_order": 1.03, "relaxed_force_constant_N_per_m": 388, "ligand's_intrinsic_charge_e": -0.34}], "angles_degrees": {"H–Ti–O": [105], "O–Ti–O": [114]}, "centre's_charge_e": {"intrinsic": 1.35, "Bader": 2.19}, "dipole_moment_D": 2.7, "highest_filled_level_eV": -7.74, "orbital_gap_eV": 7.01, "zero_point_energy_kJ_per_mol": 345.5, "entropy_at_298_K_J_per_mol_K": 454, "strongest_harmonic_infrared_bands_[cm⁻¹,km/mol]": [[696, 357], [1208, 1349], [1744, 318], [3015, 270], [3088, 175]], "atoms_Å": "Ti 0.000 0.000 0.000; H -0.875 -1.439 -0.230; C 0.208 0.537 3.047; O -0.182 0.360 1.725; H 0.088 1.584 3.340; H 1.255 0.252 3.191; H -0.414 -0.078 3.703; C -1.522 2.304 -1.411; O -0.788 1.175 -1.065; H -0.889 3.020 -1.943; H -2.351 2.022 -2.066; H -1.933 2.793 -0.522; C 2.817 -0.372 -1.242; O 1.656 -0.406 -0.479; H 2.678 0.231 -2.144; H 3.640 0.053 -0.660; H 3.095 -1.387 -1.541"}}, {"species": "propene", "name": "propene", "formula": "C3H6", "smiles": "C=CC", "spin": "singlet"}], "run_times": ["search over shapes, conformers and spins, with the learned potential OrbMol-v2, 3 runs (9 to 26 atoms): 18 to 204 s each on 4 vCPUs (AMD EPYC).", "PBE0-D3(BJ) relaxations and vibrations, in the DFT code (26 atoms): 213 s on 16 vCPUs (AMD EPYC).", "single points in four functionals, with PBE0's charges and bond orders, in the DFT code, 2 runs (26 atoms): 121 to 123 s each on 16 vCPUs (AMD EPYC).", "PBE0-D3(BJ) relaxations and vibrations, in the DFT code (17 atoms): 99 s on 8 vCPUs (AMD EPYC).", "single points in four functionals, with PBE0's charges and bond orders, in the DFT code (17 atoms): 61 s on 8 vCPUs (AMD EPYC).", "PBE0-D3(BJ) relaxations and vibrations, in the DFT code (9 atoms): 12 s on 4 vCPUs (AMD EPYC).", "single points in four functionals, with PBE0's charges and bond orders, in the DFT code (9 atoms): 27 s on 4 vCPUs (AMD EPYC).", "CCSD(T) in a triple-zeta basis, and MP2 in a quadruple-zeta one, in the DFT code, 2 runs (26 atoms): 33 s each on one H200.", "CCSD(T) in a triple-zeta basis, and MP2 in a quadruple-zeta one, in the DFT code (17 atoms): 211 s on 16 vCPUs (AMD EPYC).", "CCSD(T) in a triple-zeta basis, and MP2 in a quadruple-zeta one, in the DFT code (9 atoms): 7 s on 8 vCPUs (AMD EPYC).", "search for the saddle point, with the learned potential OrbMol-v2 (26 atoms): 1,379 s on 4 vCPUs (AMD EPYC).", "PBE0-D3(BJ) saddle search and vibrations, in the DFT code (26 atoms): 161 s on 16 vCPUs (AMD EPYC)."]}